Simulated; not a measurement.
{"formula": "Mg2GaVN4", "space_group": "Pmn2_1", "property": "elastic stiffness", "method": {"name": "r²SCAN, from the stresses under strains of about 1% with the atoms relaxed, at 0 K", "program": "dft", "known_error": "In our tests of r²SCAN on semiconductors and insulators without moments, the bulk modulus was typically 6% from the measured one (167 crystals), and the shear modulus 4%, mostly too high (57)."}, "notes": ["The constants are the independent ones, in Voigt's notation, with x along a and y in the plane of a and b.", "The first three moduli are a polycrystal's, as Hill's means of Reuss's and Voigt's bounds, and they give the sound speeds and the Debye temperature. The hydrostatic bulk modulus is a single crystal's, in the limit of zero pressure. The minimum conductivity is Cahill's estimate of what vibrations alone would carry in the same solid fully disordered, at high temperature, and isn't the crystal's.", "An elastically stable crystal can still have unstable vibrations.", "The remaining notes are on the crystal's structure and ground state.", "The gap in r²SCAN is typically 20 to 30% too narrow, by our tests."], "values": {"bulk_modulus_GPa": 156, "shear_modulus_GPa": 69.9, "young_modulus_GPa": 182, "poisson_ratio": 0.3, "elastically_stable": true, "elastic_constants_GPa": {"C11": 279, "C12": 109, "C13": 101, "C22": 263, "C23": 110, "C33": 226, "C44": 78.3, "C55": 74.0, "C66": 52.4}, "density_g_per_cm3": 3.95, "hydrostatic_bulk_modulus_GPa": 155, "bulk_modulus_bounds_GPa": [155, 156], "shear_modulus_bounds_GPa": [68.9, 70.8], "universal_anisotropy_index": 0.15, "bulk_over_shear_modulus": 2.23, "young_moduli_along_x_y_z_GPa": [217, 195, 167], "linear_compressibilities_along_x_y_z_per_TPa": [1.88, 1.91, 2.66], "longitudinal_sound_speed_km_per_s": 7.93, "transverse_sound_speed_km_per_s": 4.2, "mean_sound_speed_km_per_s": 4.7, "debye_temperature_K": 614, "minimum_lattice_thermal_conductivity_W_per_m_K": 1.8}, "structure": {"cell": {"a": 6.43, "b": 5.715, "c": 5.151}, "sites": [["Mg", "4b", 0.2495, 0.1711, 0], ["Ga", "2a", 0, 0.3408, 0.4946], ["V", "2a", 0, 0.6642, 0.9921], ["N", "2a", 0, 0.3711, 0.1166], ["N", "2a", 0, 0.6503, 0.6464], ["N", "4b", 0.2395, 0.8167, 0.0913]], "relaxed_in": "r²SCAN", "starting_structure": "a calculated one from the Alexandria database"}, "ground_state": {"method": "r²SCAN", "program": "dft", "energy_above_hull_meV_per_atom": 31, "magnetic_order": "none"}, "run_times": {"this_property": ["r²SCAN relaxation in a fixed cell for the elastic constants, 7 runs (16 atoms, 96 k-points): from 7 s (1 step) to 36 s (5 steps) on 16 vCPUs (Intel Xeon), summing to 3.0 min."]}}